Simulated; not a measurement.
{"formula": "SrMn7O12", "space_group": "Im-3", "property": "electric field gradients and quadrupole couplings", "method": {"name": "r²SCAN+U (U = 1.7 eV on Mn)", "program": "dft", "known_error": "In our tests on 74 crystals, none a known magnet or with a U, 83 quadrupole couplings lay typically 10% from the measured ones, but small ones can be far off, and in four salts with nearly degenerate d orbitals Fe's Mössbauer splittings were mostly 1.6 to 3 times too large."}, "notes": ["The gradients are for atoms at rest. Vzz is the tensor's principal value of largest size. A coupling is the size of eQVzz/h, for the isotope's tabulated quadrupole moment Q (Stone, IAEA, INDC(NDS)-0833, 2021). A site's number counts its element's sites in the structure's order.", "The gradients are those of the magnetic state, whose order, uneven filling of the orbitals or slight distortion can give a site a gradient or an asymmetry that the structure's symmetry forbids. Where it makes a site's atoms differ, the largest is given. An NQR line leaves out the hyperfine field of that order, which would split it.", "The remaining notes are on the crystal's structure and ground state.", "r²SCAN+U can choose the wrong magnetic order, or give one to a crystal that really has none."], "caution": "Some of these results are doubtful; see the notes after them.", "values": {"sites": {"Sr": {"Vzz_1e21_V_per_m2": 0.0}, "Mn1": {"Vzz_1e21_V_per_m2": 9.6, "asymmetry": 0.14, "Vzz_axis": "along ⟨100⟩", "isotope": "55Mn", "quadrupole_coupling_size_MHz": 76.6, "highest_NQR_line_MHz": 22.9}, "Mn2": {"Vzz_1e21_V_per_m2": 0.0}, "O": {"Vzz_1e21_V_per_m2": -8.3, "asymmetry": 0.58, "isotope": "17O", "quadrupole_coupling_size_MHz": 5.14, "highest_NQR_line_MHz": 1.46}}}, "structure": {"cell": {"a": 7.426}, "sites": [["Sr", "2a", 0, 0, 0], ["Mn", "6b", 0, 0.5, 0.5], ["Mn", "8c", 0.25, 0.25, 0.25], ["O", "24g", 0, 0.1799, 0.3116]], "relaxed_in": "r²SCAN+U (U = 1.7 eV on Mn)", "starting_structure": "a calculated one from the Materials Project"}, "ground_state": {"method": "r²SCAN+U", "program": "dft", "energy_above_hull_meV_per_atom": 0, "magnetic_order": "ferromagnetic", "kind_of_order_is_decided_in_this_method": false}, "notes_on_the_results": {"notes": ["By Löwdin's projections, Mn1's d orbitals hold 5.02 electrons, and dxy + dx²−y² − (dxz + dyz)/2 − dz² is −0.22, with z along the axis of Vzz. These counts move charge from anions to cations, so they compare only between sites with like neighbours, and to about 0.03 electron. A positive imbalance makes Vzz more positive, but uneven p orbitals, which aren't counted, often outweigh it.", "At Mn2, Vzz is under 0.005 in size, and is counted as zero.", "At O, a coarser mesh of k-points may change the gradient by up to a quarter, or by 0.04 × 10²¹ V/m² where it is small.", "The remaining notes are on the crystal's structure and ground state.", "The Mn ions lie on a symmetry axis and, by a rough count from the net moment, may have their d level partly filled, and no run started from a Jahn–Teller distortion that alternates from ion to ion. So r²SCAN+U could have missed a gap that needs such a distortion, or an order of the orbitals or charges.", "The electrons with a U may settle in several states, and this is the lowest that a search found in this cell.", "The ground state's Fermi level lies about 1.0 eV above a gap of about 0.4 eV, with 3 electrons between them for every 20 atoms.", "The crystal comes out as a metal with its U, which suits insulators: a U favours moments, and an order of charges or orbitals that would open a gap can be missed."]}, "run_times": {"this_property": ["r²SCAN+U single point with electric field gradients, 2 runs (20 atoms, spin-polarised): 19 s (8×8×8 k-mesh) and 21 s (864 k-points) on 16 vCPUs (AMD EPYC).", "r²SCAN+U single point (20 atoms, 8×8×8 k-mesh, spin-polarised): 22 s on 16 vCPUs (AMD EPYC).", "Together these used 17 vCPU-minutes."]}}